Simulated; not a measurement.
{"formula": "C6H9N3OS", "space_group": "P2_1/c", "property": "spin–orbit splittings at the band edges", "method": {"name": "r²SCAN with spin–orbit coupling", "program": "dft", "known_error": "In our tests on 11 semiconductors with no atom heavier than tellurium, r²SCAN's split-off energies were typically 5% under the measured ones (in Carrier and Wei, arXiv:cond-mat/0403409), while its gaps are usually too narrow, and its spin splittings have had only one test against measurement (Sakano et al., arXiv:1205.3005)."}, "notes": ["The bands, and so the gap, were made self-consistent with spin–orbit coupling, with no atom moved.", "The crystal has an inversion, which with time reversal keeps every level twofold, so no band's spins are split.", "The remaining notes are on the crystal's structure and ground state.", "In a crystal of molecules, the gap in r²SCAN+rVV10 was typically 35 to 45% narrower than by G₀W₀ in our tests."], "values": {"r²SCAN_gap_without_the_coupling_eV": 3.48, "r²SCAN_gap_with_the_coupling_eV": 3.48, "valence_top_at": "Γ", "conduction_bottom_at": "Γ", "valence_spin_splitting_meV": 0, "valence_spin_splitting_coefficient_α_eV_Å": 0, "conduction_spin_splitting_meV": 0, "conduction_spin_splitting_coefficient_α_eV_Å": 0}, "structure": {"cell": {"a": 6.333, "b": 9.349, "c": 13.782, "beta": 112.24}, "sites": [["C", "4e", 0.0488, 0.1931, 0.2634], ["C", "4e", 0.2024, 0.6476, 0.0292], ["C", "4e", 0.279, 0.123, 0.0201], ["C", "4e", 0.3096, 0.241, 0.676], ["C", "4e", 0.3831, 0.2336, 0.0908], ["C", "4e", 0.4447, 0.6864, 0.9287], ["H", "4e", -0.001, 0.1963, 0.768], ["H", "4e", 0.0993, 0.6229, 0.2574], ["H", "4e", 0.0843, 0.5979, 0.958], ["H", "4e", 0.0665, 0.1021, 0.1273], ["H", "4e", 0.1721, 0.1616, 0.3403], ["H", "4e", 0.1129, 0.7276, 0.0567], ["H", "4e", 0.2709, 0.5664, 0.0902], ["H", "4e", 0.3994, 0.569, 0.8102], ["H", "4e", 0.4632, 0.6998, 0.5565], ["O", "4e", 0.3396, 0.578, 0.8708], ["N", "4e", 0.1438, 0.1769, 0.1833], ["N", "4e", 0.1883, 0.0328, 0.9609], ["N", "4e", 0.3827, 0.7189, 0.0075], ["S", "4e", 0.4235, 0.1076, 0.7661]], "relaxed_in": "r²SCAN+rVV10", "starting_structure": "a measured one from the Crystallography Open Database"}, "ground_state": {"method": "r²SCAN+rVV10", "program": "dft", "energy_above_hull_meV_per_atom": 190, "magnetic_order": "none"}, "notes_on_the_results": {"notes": ["Without the coupling, neither edge is a threefold level that lies clear of the other bands, so no split-off energy is given.", "The remaining notes are on the crystal's structure and ground state.", "Its volume ends 6% smaller than in the measured structure from which it began. The calculation leaves out thermal and zero-point expansion."]}, "run_times": {"this_property": ["r²SCAN single point, 2 runs (80 atoms): 11 s (16 k-points) and 40 s (60 k-points) on 16 vCPUs (Intel Xeon).", "r²SCAN single point with band energies, 2 runs (80 atoms, 16 k-points): 18 s (bands at 5 k-points) and 52 s (bands at 62 k-points) on 16 vCPUs (Intel Xeon).", "r²SCAN+SOC single point with band energies (80 atoms, 16 k-points, with a search for the band edges over many further k-points): 17 s on 16 vCPUs (AMD EPYC).", "Together these used 37 vCPU-minutes."]}}